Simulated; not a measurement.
{"formula": "GaAs", "space_group": "F-43m", "property": "point defect", "of": {"defect": "interstitial K"}, "method": {"name": "HSE06 supercell at one k-point, with the atoms relaxed from where r²SCAN left them after a search in PBEsol, and corrected for its size, with r²SCAN's changes of energy in a larger supercell of 128 atoms", "program": "VASP 6.6.1, with our DFT code for the band gap and the permittivities, and pydefect 0.10.1 for the correction", "known_error": "This sort of defect wasn't checked systematically, but donors' levels deeper than 0.1 eV were 0.3 eV from measured ones on average, and anion vacancies' 0.5 eV; those tests had no larger supercell and no relaxation in the hybrid. This method failed a later check on impurities of many sorts, though it would have passed without the cases in Ge. It missed 11 of 52 measured levels, and we allowed at most a fifth. With each missed one put at a band edge, it was off by 17% of the gap on average, and a guess of mid-gap by 24%. That leaves out 54 more, which it hadn't settled or hadn't been run for. Of the 33 in hosts other than Ge it missed 2, and was off by 9%, against that guess's 24%."}, "notes": ["Charges from +1 to −1 were calculated, in a supercell of 54 atoms whose images lie 12.0 Å apart. There, at one mean-value k-point, away from Γ, VASP relaxed nine defect structures with PBEsol, and then, with r²SCAN, the best at each charge that the defect held. A relaxation stops, often at its first step in the second functional, once it is predicted to gain under 4 meV more in the first or 8 meV in the second, and that gain is counted. One that runs out of steps may have up to 50 meV left. The size correction (after Kumagai and Oba) uses a static permittivity of 13.6.", "Only its likeliest places were calculated, so a lower one may have been missed. Only the nearest neighbours are listed, so longer bonds may be left out.", "A shallow level's depth isn't the hybrid's own, since the model takes its mass and permittivity from the study in r²SCAN."], "structure": {"cell": {"a": 5.666}, "sites": [["Ga", "4a", 0, 0, 0], ["As", "4c", 0.25, 0.25, 0.25]], "relaxed_in": "r²SCAN", "starting_structure": "a measured one from the Crystallography Open Database"}, "values": {"host_band_gap_eV": 1.35, "stable_charges": [1, 0], "transition_levels": [{"charges": "+1/0", "above_valence_band_eV": 1.35, "below_conduction_band_eV": 0.0, "kind": "shallow donor"}]}, "ground_state": {"method": "r²SCAN", "program": "our DFT code", "energy_above_hull_meV_per_atom": 0, "magnetic_order": "none"}, "notes_on_the_results": {"notes": ["VASP then relaxed the perfect cell and three of the defect's structures in HSE06, on the same lattice. The perfect cell's atoms hardly moved. The valence-band top is the perfect cell's highest level, moved by r²SCAN's step from its k-point to the true top, and the gap of 1.4 eV is HSE06's by our DFT code.", "With r²SCAN, VASP also relaxed the states that are stable or nearly so in a larger supercell, of 128 atoms whose images lie 16.0 Å apart, and corrected them likewise. That changed their energies by −0.12 eV at +1. HSE06 wasn't run in that cell, and its energies at those charges are given the same changes.", "As the Fermi level rises through the gap, the defect's charge goes from +1 to 0. (+1/0) is shallow: no deeper state of its electron was found, and a hydrogen-like model with a calculated band mass of 0.072 free-electron masses binds it by under 0.01 eV. No negative state was found to be stable in the gap.", "Counting from the valence-band top, the study from r²SCAN's energies, in the same gap, has (+1/0) shallow, under 0.01 eV from the conduction-band bottom by a hydrogen-like model.", "At a charge of +1, it has 4 Ga at 2.70 Å and 6 As at 2.91 Å.", "The defect's own relaxation in HSE06 gained 0.01 eV at +1, 0.01 eV at 0 and 0.01 eV at −1.", "The functionals r²SCAN, HSE06 and DD-RSH-CAM agree that this defect can turn positive (a donor level), and that it is stable at a charge of +1 and 0. A level counts here however deep it is, and needn't dope the crystal. The one level that can be compared is (+1/0): r²SCAN, HSE06 and DD-RSH-CAM make it shallow by the same hydrogen-like model, and differ by under 1% of the gap. These results aren't independent: each hybrid starts from r²SCAN's structures and spins and tries no other charge, and r²SCAN takes HSE06's band edges.", "Across a series of dopants between the atoms in this crystal, r²SCAN, HSE06 and DD-RSH-CAM mostly agree on the trend of the levels that all three give as values. Among 16 dopants, 66 pairs of those levels have the same charges and lie at least 5% of the gap apart in some functional, and all three put 65 of these pairs in the same order. That leaves out any level that one of them doesn't settle, on which they may agree less. On whether a dopant can turn positive, negative, both or neither anywhere in the gap, they agree for 18 of the 18 whose stable charges all three give.", "The remaining notes are on the crystal's structure and ground state.", "At its size, the gap in r²SCAN is typically 20 to 40% too narrow, by our tests, and can be under half the real one."]}, "run_times": {"this_property": ["Our DFT code, r²SCAN single point (2 atoms, 6×6×6 k-mesh): 3 s on 4 vCPUs (AMD EPYC).", "Our DFT code, HSE06 single point with band energies (2 atoms, 7×7×7 k-mesh, bands at 1 k-point): 8 s on 16 vCPUs (AMD EPYC).", "Our DFT code, r²SCAN single point with band energies (2 atoms, 7×7×7 k-mesh, bands at 4 k-points): 4 s on 4 vCPUs (AMD EPYC).", "Our DFT code, r²SCAN DFPT Γ-point phonons, permittivity and Born charges with their ground state (2 atoms, 8×8×8 k-mesh, further k-points of its own for the field's response): 16 s on 4 vCPUs (Intel Xeon).", "pydefect, finite-size charge corrections, 13 runs: 2 to 3 s each on 4 vCPUs, summing to 30 s.", "Its runs, timed or not, include those on the perfect crystal, and the semilocal search for the defect's structures."]}}